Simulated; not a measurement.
{"formula": "TaSeS", "space_group": "P-3m1", "property": "plasma frequency and Fermi velocity", "method": {"name": "r²SCAN+rVV10", "program": "The DFT code and BoltzTraP2 26.3.1", "known_error": "In our tests on 28 metals, its plasma frequencies missed the measured ones by 13% in the median and were mostly too high, most of all in the magnets Fe and FeSn, at 1.7 and 2.6 times the measured."}, "notes": ["BoltzTraP2 interpolated the bands from 1249 irreducible k-points. The sums over the Fermi surface are at 300 K, without spin–orbit coupling. The plasma frequency is Drude's, unscreened. All electrons are taken to have one mean free path λ, which isn't calculated. Correlations that make electrons heavier are left out.", "These are the figures of the magnetic order that is given, and can change much with that order.", "The remaining notes are on the crystal's structure and ground state.", "The magnetic orders were compared without spin–orbit coupling, which is strong on Ta, and can change which is lowest."], "caution": "The crystal's structure or ground state is in some doubt; see the notes after the results.", "structure": {"cell": {"a": 3.392, "c": 12.592}, "sites": [["Ta", "2c", 0, 0, 0.2357], ["Se", "2d", "1/3", "2/3", 0.3716], ["S", "2d", "1/3", "2/3", 0.1163]], "relaxed_in": "r²SCAN+rVV10", "starting_structure": "a calculated one from the Alexandria database"}, "values": {"plasma_frequency_eV": 2.02, "rms_fermi_velocity_1e5_m_per_s": 2.67, "resistivity_times_mean_free_path_1e-16_ohm_m2": 35.9, "lowest_plasma_frequency_eV": 0.82, "highest_plasma_frequency_eV": 2.41, "resistivity_times_mean_free_path_along_best_axis_1e-16_ohm_m2": 25.4, "resistivity_times_mean_free_path_along_worst_axis_1e-16_ohm_m2": 210, "spin_polarisation_of_current_percent": 12}, "ground_state": {"method": "r²SCAN+rVV10", "program": "dft", "energy_above_hull_meV_per_atom": 6, "magnetic_order": "ferromagnetic", "kind_of_order_is_decided_in_this_method": false}, "notes_on_the_results": {"notes": ["The plasma frequency is 2.41 eV in the ab plane and 0.82 along c, with a root mean square of 2.02.", "The resistivity times λ is 25.4 × 10⁻¹⁶ Ω m² in the ab plane and 210 along c, with a harmonic mean of 35.9.", "The mean plasma frequency is 1.52 eV for the majority spin and 1.34 eV for the minority spin, which add in squares. In these sums the two spins have 0.13 and 0.33 states per eV and atom, with root-mean-square velocities of 3.71 and 2.10 × 10⁵ m/s. With one relaxation time, the current's spin polarisation is 12%, in favour of the majority spin.", "The remaining notes are on the crystal's structure and ground state.", "The crystal's relaxation began in space group C2/m with 6 atoms in the primitive cell, and ended within 0.03 Å of the higher symmetry of space group P-3m1.", "The magnetic order is undecided, since the lowest states are too close to rank with confidence. DFT often gives a metal weak moments that the real one lacks, so this one's may not be real.", "Spin–orbit coupling takes the ground state's density of states at the Fermi level from 0.45 to 0.59 per eV per atom."]}, "run_times": {"this_property": ["r²SCAN+rVV10 single point with band energies, 5 runs (6 atoms, 756 k-points, spin-polarised): from 13 s (bands at 176 k-points) to 31 s (bands at 1,249 k-points) on 16 vCPUs, summing to 2.0 min.", "BoltzTraP2, band interpolation and Boltzmann transport, 3 runs (6 atoms, 4 bands): from 5 s (176 irreducible k-points) to 11 s (1,249 irreducible k-points) on 4 vCPUs (AMD EPYC), summing to 21 s.", "Together these used 33 vCPU-minutes."]}}